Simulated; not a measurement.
{"series": "Ions by the loss of OH from Ta(OH)X, in the gas", "what_changes": "the ligand X", "about": "These values are gathered from the members' own records, and the series may have further members that aren't given here. A pair of members is compared in the methods that have both. The methods disagree on it if two put it in opposite orders, each by more than any stated margin, and it's otherwise too close to tell if one is within that margin. Signs are counted likewise. A percentage is null where the mean size is within the margin. Agreement between methods doesn't show that they're right.", "quantities": [{"quantity": "the threshold at 0 K of dissociative attachment, with the electron on what is lost, in eV", "methods_and_checks": ["A threshold is the least energy that an electron has to bring for the parts at rest, with no barrier or resonance calculated, and a negative one means that the step gives out energy. Single points in PySCF, in a triple-zeta basis with diffuse functions (quadruple zeta for CCSD(T)), on ωB97X-D3(BJ) structures, with a shared spin–orbit shift and, unless the value is vertical, zero-point energy. A member may never have been made. Each ion has the lowest form that any start reached. Other isomers weren't searched for, and may lie lower. Thresholds of attachment aren't checked against measurements."], "members": [{"member": "e⁻ + TaF(OH) → TaF + OH⁻ (X = F)", "note": "The methods disagree on the spin of TaF(OH): the doublet is lower in ωB97M-V, by up to 0.16 eV. The relaxed TaF(OH) is taken as the quartet in every method. In the reference determinant of CCSD(T), TaF is a mixture of spins (⟨S²⟩ is 2.16, against 2.00 for a pure triplet), which makes CCSD(T) and B2GP-PLYP-D3(BJ) less sure.", "ωB97M-V": 3.59, "PBE0-D3(BJ)": 4.02, "r²SCAN-D4": 4.2, "B2GP-PLYP-D3(BJ)": 3.83, "CCSD(T)": 3.61}, {"member": "e⁻ + TaCl(OH) → TaCl + OH⁻ (X = Cl)", "note": "The methods disagree on the spin of TaCl(OH): the doublet is lower in ωB97M-V, by up to 0.12 eV. The relaxed TaCl(OH) is taken as the quartet in every method. The methods disagree on the spin of TaCl: the quintet is lower in PBE0-D3(BJ) and r²SCAN-D4, by up to 0.22 eV. The relaxed TaCl is taken as the triplet in every method. Its own record has more doubts.", "ωB97M-V": 3.71, "PBE0-D3(BJ)": 4.13, "r²SCAN-D4": 4.26, "B2GP-PLYP-D3(BJ)": 3.94, "CCSD(T)": 3.78}, {"member": "e⁻ + Ta(OH)2 → Ta(OH) + OH⁻ (X = OH, hydroxo)", "note": "The methods disagree on the spin of Ta(OH)2: the quartet is lower in PBE0-D3(BJ), by up to 0.06 eV. The relaxed Ta(OH)2 is taken as the doublet in every method. In the reference determinant of B2GP-PLYP-D3(BJ), Ta(OH)2 is a mixture of spins (⟨S²⟩ is 1.27, against 0.75 for a pure doublet), which makes B2GP-PLYP-D3(BJ) less sure. Its own record has more doubts.", "ωB97M-V": 4.16, "PBE0-D3(BJ)": 4.21, "r²SCAN-D4": 4.45, "B2GP-PLYP-D3(BJ)": 4.22, "CCSD(T)": 4.04}], "agreement": {"margin": 0.05, "all methods": {"on_each_member's_sign": {"agree": 3, "disagree": 0}, "on_each_pair's_order": {"agree": 3, "disagree": 0}}, "PBE0-D3(BJ) against ωB97M-V": {"on_each_member's_sign": {"agree": 3, "disagree": 0}, "on_each_pair's_order": {"agree": 3, "disagree": 0}, "mean_difference": 0.3, "mean_absolute_difference_as_percent_of_the_mean_size": 7.9, "mean_absolute_difference_in_changes_between_members_as_percent_of_their_mean_size": 66.7}, "r²SCAN-D4 against ωB97M-V": {"on_each_member's_sign": {"agree": 3, "disagree": 0}, "on_each_pair's_order": {"agree": 3, "disagree": 0}, "mean_difference": 0.483, "mean_absolute_difference_as_percent_of_the_mean_size": 12.7, "mean_absolute_difference_in_changes_between_members_as_percent_of_their_mean_size": 56.1}, "B2GP-PLYP-D3(BJ) against ωB97M-V": {"on_each_member's_sign": {"agree": 3, "disagree": 0}, "on_each_pair's_order": {"agree": 3, "disagree": 0}, "mean_difference": 0.177, "mean_absolute_difference_as_percent_of_the_mean_size": 4.6, "mean_absolute_difference_in_changes_between_members_as_percent_of_their_mean_size": 31.6}, "CCSD(T) against ωB97M-V": {"on_each_member's_sign": {"agree": 3, "disagree": 0}, "on_each_pair's_order": {"agree": 3, "disagree": 0}, "mean_difference": -0.01, "mean_absolute_difference_as_percent_of_the_mean_size": 1.8, "mean_absolute_difference_in_changes_between_members_as_percent_of_their_mean_size": 33.3}}}, {"quantity": "the threshold at 0 K of dissociative ionisation, in eV", "methods_and_checks": ["A threshold is the least energy that an electron has to bring for the parts at rest, with no barrier or resonance calculated, and a negative one means that the step gives out energy. Single points in PySCF, in a triple-zeta basis with diffuse functions (quadruple zeta for CCSD(T)), on ωB97X-D3(BJ) structures, with a shared spin–orbit shift and, unless the value is vertical, zero-point energy. A member may never have been made. Each ion has the lowest form that any start reached. Other isomers weren't searched for, and may lie lower. The check that follows covers only the members that are marked as within it. On 16 measured thresholds of dissociative ionisation (of halomethanes, three hydrides and three carbonyls), ωB97M-V is off by a mean of 0.25 eV (2.1%), which passes the limit of 3% that was set beforehand, as do its trends."], "members": [{"member": "e⁻ + TaF(OH) → TaF⁺ + OH + 2 e⁻ (X = F)", "note": "The methods disagree on the spin of TaF(OH): the doublet is lower in ωB97M-V, by up to 0.16 eV. The relaxed TaF(OH) is taken as the quartet in every method.", "ωB97M-V": 13.04, "PBE0-D3(BJ)": 13.04, "r²SCAN-D4": 13.14, "B2GP-PLYP-D3(BJ)": 13.14, "CCSD(T)": 13.11}, {"member": "e⁻ + TaCl(OH) → TaCl⁺ + OH + 2 e⁻ (X = Cl)", "note": "The methods disagree on the spin of TaCl(OH): the doublet is lower in ωB97M-V, by up to 0.12 eV. The relaxed TaCl(OH) is taken as the quartet in every method.", "ωB97M-V": 13.03, "PBE0-D3(BJ)": 12.98, "r²SCAN-D4": 13.04, "B2GP-PLYP-D3(BJ)": 13.1, "CCSD(T)": 13.11}, {"member": "e⁻ + Ta(OH)2 → Ta(OH)⁺ + OH + 2 e⁻ (X = OH, hydroxo)", "note": "The methods disagree on the spin of Ta(OH)2: the quartet is lower in PBE0-D3(BJ), by up to 0.06 eV. The relaxed Ta(OH)2 is taken as the doublet in every method. In the reference determinant of B2GP-PLYP-D3(BJ), Ta(OH)2 is a mixture of spins (⟨S²⟩ is 1.27, against 0.75 for a pure doublet), which makes B2GP-PLYP-D3(BJ) less sure. Its own record has more doubts.", "ωB97M-V": 12.81, "PBE0-D3(BJ)": 12.44, "r²SCAN-D4": 12.61, "B2GP-PLYP-D3(BJ)": 12.73, "CCSD(T)": 12.77}], "agreement": {"margin": 0.05, "all methods": {"on_each_member's_sign": {"agree": 3, "disagree": 0}, "on_each_pair's_order": {"agree": 2, "disagree": 0, "too_close_to_tell": 1}}, "PBE0-D3(BJ) against ωB97M-V": {"on_each_member's_sign": {"agree": 3, "disagree": 0}, "on_each_pair's_order": {"agree": 2, "disagree": 0, "too_close_to_tell": 1}, "mean_difference": -0.14, "mean_absolute_difference_as_percent_of_the_mean_size": 1.1, "mean_absolute_difference_in_changes_between_members_as_percent_of_their_mean_size": 160.9}, "r²SCAN-D4 against ωB97M-V": {"on_each_member's_sign": {"agree": 3, "disagree": 0}, "on_each_pair's_order": {"agree": 2, "disagree": 0, "too_close_to_tell": 1}, "mean_difference": -0.03, "mean_absolute_difference_as_percent_of_the_mean_size": 0.8, "mean_absolute_difference_in_changes_between_members_as_percent_of_their_mean_size": 130.4}, "B2GP-PLYP-D3(BJ) against ωB97M-V": {"on_each_member's_sign": {"agree": 3, "disagree": 0}, "on_each_pair's_order": {"agree": 2, "disagree": 0, "too_close_to_tell": 1}, "mean_difference": 0.03, "mean_absolute_difference_as_percent_of_the_mean_size": 0.6, "mean_absolute_difference_in_changes_between_members_as_percent_of_their_mean_size": 78.3}, "CCSD(T) against ωB97M-V": {"on_each_member's_sign": {"agree": 3, "disagree": 0}, "on_each_pair's_order": {"agree": 2, "disagree": 0, "too_close_to_tell": 1}, "mean_difference": 0.0367, "mean_absolute_difference_as_percent_of_the_mean_size": 0.5, "mean_absolute_difference_in_changes_between_members_as_percent_of_their_mean_size": 52.2}}}, {"quantity": "the threshold at 0 K of dissociative attachment, with the electron on what remains, in eV", "methods_and_checks": ["A threshold is the least energy that an electron has to bring for the parts at rest, with no barrier or resonance calculated, and a negative one means that the step gives out energy. Single points in PySCF, in a triple-zeta basis with diffuse functions (quadruple zeta for CCSD(T)), on ωB97X-D3(BJ) structures, with a shared spin–orbit shift and, unless the value is vertical, zero-point energy. A member may never have been made. Each ion has the lowest form that any start reached. Other isomers weren't searched for, and may lie lower. Thresholds of attachment aren't checked against measurements."], "members": [{"member": "e⁻ + TaF(OH) → TaF⁻ + OH (X = F)", "note": "The methods disagree on the spin of TaF(OH): the doublet is lower in ωB97M-V, by up to 0.16 eV. The relaxed TaF(OH) is taken as the quartet in every method.", "ωB97M-V": 4.75, "PBE0-D3(BJ)": 4.9, "r²SCAN-D4": 5.02, "B2GP-PLYP-D3(BJ)": 5.02, "CCSD(T)": 4.82}, {"member": "e⁻ + TaCl(OH) → TaCl⁻ + OH (X = Cl)", "note": "The methods disagree on the spin of TaCl(OH): the doublet is lower in ωB97M-V, by up to 0.12 eV. The relaxed TaCl(OH) is taken as the quartet in every method. The spin–orbit shift, which is only rough for a transition metal's ions, is 0.35 eV for this value.", "ωB97M-V": 4.29, "PBE0-D3(BJ)": 4.48, "r²SCAN-D4": 4.61, "B2GP-PLYP-D3(BJ)": 4.52, "CCSD(T)": 4.41}, {"member": "e⁻ + Ta(OH)2 → Ta(OH)⁻ + OH (X = OH, hydroxo)", "note": "The methods disagree on the spin of Ta(OH)2: the quartet is lower in PBE0-D3(BJ), by up to 0.06 eV. The relaxed Ta(OH)2 is taken as the doublet in every method. In the reference determinant of B2GP-PLYP-D3(BJ), Ta(OH)2 is a mixture of spins (⟨S²⟩ is 1.27, against 0.75 for a pure doublet), which makes B2GP-PLYP-D3(BJ) less sure.", "ωB97M-V": 5.43, "PBE0-D3(BJ)": 5.19, "r²SCAN-D4": 5.37, "B2GP-PLYP-D3(BJ)": 5.51, "CCSD(T)": 5.33}], "agreement": {"margin": 0.05, "all methods": {"on_each_member's_sign": {"agree": 3, "disagree": 0}, "on_each_pair's_order": {"agree": 3, "disagree": 0}}, "PBE0-D3(BJ) against ωB97M-V": {"on_each_member's_sign": {"agree": 3, "disagree": 0}, "on_each_pair's_order": {"agree": 3, "disagree": 0}, "mean_difference": 0.0333, "mean_absolute_difference_as_percent_of_the_mean_size": 4.0, "mean_absolute_difference_in_changes_between_members_as_percent_of_their_mean_size": 37.7}, "r²SCAN-D4 against ωB97M-V": {"on_each_member's_sign": {"agree": 3, "disagree": 0}, "on_each_pair's_order": {"agree": 3, "disagree": 0}, "mean_difference": 0.177, "mean_absolute_difference_as_percent_of_the_mean_size": 4.5, "mean_absolute_difference_in_changes_between_members_as_percent_of_their_mean_size": 33.3}, "B2GP-PLYP-D3(BJ) against ωB97M-V": {"on_each_member's_sign": {"agree": 3, "disagree": 0}, "on_each_pair's_order": {"agree": 3, "disagree": 0}, "mean_difference": 0.193, "mean_absolute_difference_as_percent_of_the_mean_size": 4.0, "mean_absolute_difference_in_changes_between_members_as_percent_of_their_mean_size": 16.7}, "CCSD(T) against ωB97M-V": {"on_each_member's_sign": {"agree": 3, "disagree": 0}, "on_each_pair's_order": {"agree": 3, "disagree": 0}, "mean_difference": 0.03, "mean_absolute_difference_as_percent_of_the_mean_size": 2.0, "mean_absolute_difference_in_changes_between_members_as_percent_of_their_mean_size": 19.3}}}]}